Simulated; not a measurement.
{"formula": "C12H20CoN10O6", "space_group": "P-1", "property": "electric field gradients and quadrupole couplings", "method": {"name": "r²SCAN+rVV10", "program": "dft", "known_error": "In our tests on 74 crystals, none a known magnet or with a U, 83 quadrupole couplings lay typically 10% from the measured ones, but small ones can be far off, and in four salts with nearly degenerate d orbitals Fe's Mössbauer splittings were mostly 1.6 to 3 times too large."}, "notes": ["The gradients are for atoms at rest. Vzz is the tensor's principal value of largest size. A coupling is the size of eQVzz/h, for the isotope's tabulated quadrupole moment Q (Stone, IAEA, INDC(NDS)-0833, 2021). A site's number counts its element's sites in the structure's order.", "The gradients are those of the magnetic state, whose order, uneven filling of the orbitals or slight distortion can give a site a gradient or an asymmetry that the structure's symmetry forbids. Where it makes a site's atoms differ, the largest is given. An NQR line leaves out the hyperfine field of that order, which would split it.", "Our tests had no ²H, and no ¹⁴N in a molecule. Where water or a CH₃, NH₃ or NH₄ group turns, a measured coupling is an average, and can be far smaller.", "The remaining notes are on the crystal's structure and ground state.", "Without a U, the gap in r²SCAN+rVV10 of a compound with moments on an open d shell can be several times too narrow.", "r²SCAN+rVV10 can choose the wrong magnetic order, or give one to a crystal that really has none."], "caution": "Some of these results are doubtful; see the notes after them.", "values": {"sites": {"Co": {"Vzz_1e21_V_per_m2": -13.3, "asymmetry": 0.31, "Vzz_axis": "at 88° to its shortest bond (to O)", "isotope": "59Co", "quadrupole_coupling_size_MHz": 135, "highest_NQR_line_MHz": 28.7}, "C1": {"Vzz_1e21_V_per_m2": 3.0, "asymmetry": 0.8}, "C2": {"Vzz_1e21_V_per_m2": 2.98, "asymmetry": 0.8}, "C3": {"Vzz_1e21_V_per_m2": 2.86, "asymmetry": 0.15}, "C4": {"Vzz_1e21_V_per_m2": 2.91, "asymmetry": 0.13}, "C5": {"Vzz_1e21_V_per_m2": 3.14, "asymmetry": 0.49}, "C6": {"Vzz_1e21_V_per_m2": -1.44, "asymmetry": 0.73}, "O1": {"Vzz_1e21_V_per_m2": -13.3, "asymmetry": 0.59, "isotope": "17O", "quadrupole_coupling_size_MHz": 8.26, "highest_NQR_line_MHz": 2.34}, "O2": {"Vzz_1e21_V_per_m2": -13.8, "asymmetry": 0.69, "isotope": "17O", "quadrupole_coupling_size_MHz": 8.52, "highest_NQR_line_MHz": 2.37}, "O3": {"Vzz_1e21_V_per_m2": -11.3, "asymmetry": 0.84, "isotope": "17O", "quadrupole_coupling_size_MHz": 6.98, "highest_NQR_line_MHz": 1.9}, "N1": {"Vzz_1e21_V_per_m2": -7.07, "asymmetry": 0.18, "isotope": "14N", "quadrupole_coupling_size_MHz": 3.5, "highest_NQR_line_MHz": 2.78}, "N2": {"Vzz_1e21_V_per_m2": -7.74, "asymmetry": 0.51, "isotope": "14N", "quadrupole_coupling_size_MHz": 3.83, "highest_NQR_line_MHz": 3.35}, "N3": {"Vzz_1e21_V_per_m2": -8.37, "asymmetry": 0.57, "isotope": "14N", "quadrupole_coupling_size_MHz": 4.14, "highest_NQR_line_MHz": 3.69}, "N4": {"Vzz_1e21_V_per_m2": -7.66, "asymmetry": 0.5, "isotope": "14N", "quadrupole_coupling_size_MHz": 3.79, "highest_NQR_line_MHz": 3.31}, "N5": {"Vzz_1e21_V_per_m2": -8.14, "asymmetry": 0.6, "isotope": "14N", "quadrupole_coupling_size_MHz": 4.02, "highest_NQR_line_MHz": 3.62}, "H1": {"Vzz_1e21_V_per_m2": 2.82, "asymmetry": 0.07, "isotope": "2H", "quadrupole_coupling_size_MHz": 0.195, "highest_NQR_line_MHz": 0.15}, "H2": {"Vzz_1e21_V_per_m2": 2.84, "asymmetry": 0.07, "isotope": "2H", "quadrupole_coupling_size_MHz": 0.196, "highest_NQR_line_MHz": 0.151}, "H3": {"Vzz_1e21_V_per_m2": 3.03, "asymmetry": 0.12, "isotope": "2H", "quadrupole_coupling_size_MHz": 0.209, "highest_NQR_line_MHz": 0.163}, "H4": {"Vzz_1e21_V_per_m2": 2.82, "asymmetry": 0.07, "isotope": "2H", "quadrupole_coupling_size_MHz": 0.195, "highest_NQR_line_MHz": 0.149}, "H5": {"Vzz_1e21_V_per_m2": 3.45, "asymmetry": 0.12, "isotope": "2H", "quadrupole_coupling_size_MHz": 0.239, "highest_NQR_line_MHz": 0.186}, "H6": {"Vzz_1e21_V_per_m2": 2.87, "asymmetry": 0.06, "isotope": "2H", "quadrupole_coupling_size_MHz": 0.199, "highest_NQR_line_MHz": 0.152}, "H7": {"Vzz_1e21_V_per_m2": 3.04, "asymmetry": 0.15, "isotope": "2H", "quadrupole_coupling_size_MHz": 0.21, "highest_NQR_line_MHz": 0.165}, "H8": {"Vzz_1e21_V_per_m2": 3.11, "asymmetry": 0.13, "isotope": "2H", "quadrupole_coupling_size_MHz": 0.215, "highest_NQR_line_MHz": 0.168}, "H9": {"Vzz_1e21_V_per_m2": 2.95, "asymmetry": 0.13, "isotope": "2H", "quadrupole_coupling_size_MHz": 0.204, "highest_NQR_line_MHz": 0.159}, "H10": {"Vzz_1e21_V_per_m2": 2.83, "asymmetry": 0.14, "isotope": "2H", "quadrupole_coupling_size_MHz": 0.195, "highest_NQR_line_MHz": 0.153}}}, "structure": {"cell": {"a": 6.975, "b": 7.695, "c": 8.555, "alpha": 92.51, "beta": 89.36, "gamma": 100.13}, "sites": [["Co", "1a", 0, 0, 0], ["C", "2i", 0.134, 0.1115, 0.6752], ["C", "2i", 0.1595, 0.3458, 0.8533], ["C", "2i", 0.1842, 0.2219, 0.5527], ["C", "2i", 0.2109, 0.4658, 0.7382], ["C", "2i", 0.2212, 0.4044, 0.583], ["C", "2i", 0.2666, 0.5288, 0.4589], ["O", "2i", 0.171, 0.1579, 0.1643], ["O", "2i", 0.2134, 0.8384, 0.9725], ["O", "2i", 0.4831, 0.9046, 0.7473], ["N", "2i", 0.1184, 0.1708, 0.8237], ["N", "2i", 0.2421, 0.4906, 0.3052], ["N", "2i", 0.2976, 0.6432, 0.2366], ["N", "2i", 0.3357, 0.7013, 0.4849], ["N", "2i", 0.3537, 0.7682, 0.3442], ["H", "2i", 0.1036, 0.9695, 0.6551], ["H", "2i", 0.1468, 0.3911, 0.9741], ["H", "2i", 0.1773, 0.2823, 0.2017], ["H", "2i", 0.1945, 0.1659, 0.4354], ["H", "2i", 0.2511, 0.7648, 0.0535], ["H", "2i", 0.235, 0.6054, 0.7697], ["H", "2i", 0.3009, 0.1315, 0.1888], ["H", "2i", 0.3231, 0.8707, 0.8996], ["H", "2i", 0.4318, 0.8321, 0.6532], ["H", "2i", 0.4681, 0.9747, 0.2897]], "relaxed_in": "r²SCAN+rVV10", "starting_structure": "a measured one from the Crystallography Open Database"}, "ground_state": {"method": "r²SCAN+rVV10", "program": "dft", "energy_above_hull_meV_per_atom": 195, "magnetic_order": "ferromagnetic", "kind_of_order_is_decided_in_this_method": false}, "notes_on_the_results": {"notes": ["By Löwdin's projections, Co's d orbitals hold 7.23 electrons, and dxy + dx²−y² − (dxz + dyz)/2 − dz² is −0.30, with z along the axis of Vzz. These counts move charge from anions to cations, so they compare only between sites with like neighbours, and to about 0.03 electron. A positive imbalance makes Vzz more positive, but uneven p orbitals, which aren't counted, often outweigh it.", "Where the asymmetry is near 1, Vzz's sign and axis say little.", "The remaining notes are on the crystal's structure and ground state.", "Its volume ends 6% smaller than in the measured structure from which it began. The calculation leaves out thermal and zero-point expansion.", "The magnetic order is undecided, since the lowest states are too close to rank with confidence."]}, "run_times": {"this_property": ["r²SCAN+rVV10 single point with electric field gradients, 2 runs (49 atoms, 96 k-points, spin-polarised): 1.7 to 1.8 min each on 16 vCPUs (AMD EPYC).", "r²SCAN+rVV10 single point (49 atoms, 96 k-points, spin-polarised): 2.2 min on 16 vCPUs (AMD EPYC).", "Together these used 93 vCPU-minutes."]}}